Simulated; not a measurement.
{"formula": "Ti11Co4Pd9", "space_group": "Cmmm", "property": "relaxed structure and formation energy", "method": {"name": "r²SCAN", "program": "dft", "known_error": "On magnetic metals in our tests, it missed measured formation enthalpies by 0.08 eV per atom and volumes by 2% on average. Its competing phases and elements may have used any of our builds. Put on one zero, their energies agreed within 0.13 meV per atom in nine of ten, but about one magnetic run in fifty ended in another state."}, "notes": ["A learned potential took the relaxation's first steps, and DFT finished it. No distortion of lower symmetry was looked for, except any that an order of spins or orbitals brings, so the crystal may be unstable against one.", "The hull is built from a list of measured and predicted phases of these elements, in the same method. Most of those were relaxed by a learned potential and then loosely by DFT, which in a few left the potential's cell as it was.", "In our tests the cohesive energies of 22 transition metals missed by 0.4 eV per atom on average, and a compound carries its elements' errors in proportion.", "The states at the Fermi level are averaged over about 0.1 eV.", "A label such as Ti1 counts that element's sites, in the structure's order.", "The formation energy is relative to ω-Ti (lower in r²SCAN than its usual form), ferromagnetic fcc Co (lower in r²SCAN than its usual form) and fcc Pd (ferromagnetic in r²SCAN, unlike the real metal; the moments lower that metal by about 10 meV per Pd atom).", "Our list of phases has no other structure of this formula, so none was compared.", "r²SCAN puts the magnetic metals Cr, Fe and Co too low in energy beside many of their compounds, so one that has been made can seem unstable, most of all where that element is among its competing phases. In our tests, the formation energies of CoSb, Co₂P, Zr₂Co, HfCo₂, FeGe, FeSi and Cr₃Si lay about 0.1 to 0.2 eV per atom above measured ones, but those of Pt's alloys with Cr or Fe (CrPt₃, FePt, FePt₃ and Fe₃Pt) lay about as far below.", "r²SCAN can give a metal moments that are too large, or that the real one lacks, and can choose the wrong order."], "caution": "Some of these results are doubtful; see the notes after them.", "values": {"formation_energy_eV_per_atom": -0.488, "energy_above_hull_meV_per_atom": 43, "cohesive_energy_eV_per_atom": 4.96, "band_gap_eV": 0.0, "states_at_fermi_level_per_eV_per_atom": 0.72, "unenhanced_sommerfeld_coefficient_mJ_per_K2_per_mol_of_atoms": 1.71, "density_g_per_cm3": 8.15, "volume_Å3_per_atom": 14.6, "magnetic_order": "ferromagnetic", "kind_of_order_is_decided_in_this_method": false, "net_moment_μB_per_formula_unit": 2.27, "dimensions_of_bonding": 3, "is_polar": false, "nearest_neighbours_Å": {"Ti–Co": 2.38, "Ti–Pd": 2.66, "Co–Pd": 2.7}, "neighbours": {"Ti1": "8 Pd at 2.78 Å and 4 Ti (2 at 2.84 and 2 at 2.86 Å) [cuboctahedron]", "Ti2 and Ti4": "4 Co at 2.46 Å, 2 Ti at 2.86 Å and 6 Pd at 2.88 to 2.90 Å", "Ti3": "8 Pd (4 at 2.77 and 4 at 2.82 Å) and 5 Ti (1 at 2.84, 2 at 2.86 and 2 at 3.25 Å)", "Ti5": "2 Co at 2.38 Å (74° apart), 6 Pd (2 at 2.66, 2 at 2.76 and 2 at 2.80 Å) and 6 Ti at 2.86 to 3.37 Å", "Co": "6 Ti (2 at 2.38 and 4 at 2.46 Å), 3 Pd (1 at 2.70 and 2 at 2.74 Å) and 2 Co at 2.86 Å", "Pd1": "4 Co at 2.70 Å, 2 Pd at 2.86 Å and 8 Ti (4 at 2.88 and 4 at 2.89 Å)", "Pd2 and Pd3": "1 Co at 2.74 Å, 8 Ti at 2.66 to 2.90 Å and 3 Pd at 2.77 to 2.86 Å [anticuboctahedron]"}, "lowest_mixture_of_other_formulas": [{"formula": "Ti2Pd3", "space_group": "Cmcm", "share_of_atoms": 0.573, "formation_energy_eV_per_atom": -0.616, "structure_is_from": "the Materials Project"}, {"formula": "TiCo", "space_group": "Pm-3m", "share_of_atoms": 0.333, "formation_energy_eV_per_atom": -0.408, "structure_is_from": "the Materials Project"}, {"formula": "Ti2Pd", "space_group": "I4/mmm", "share_of_atoms": 0.094, "formation_energy_eV_per_atom": -0.453, "structure_is_from": "the Materials Project"}], "energy_above_that_mixture_meV_per_atom": 43}, "structure": {"cell": {"a": 13.059, "b": 18.744, "c": 2.864}, "sites": [["Ti", "2a", 0, 0, 0], ["Ti", "4g", 0.3089, 0, 0], ["Ti", "4i", 0, 0.1517, 0], ["Ti", "4i", 0, 0.3663, 0], ["Ti", "8p", 0.2475, 0.1716, 0], ["Co", "8q", 0.1462, 0.3978, 0.5], ["Pd", "2c", 0.5, 0, 0.5], ["Pd", "8q", 0.1063, 0.2542, 0.5], ["Pd", "8q", 0.1482, 0.0739, 0.5]], "relaxed_in": "r²SCAN", "before_relaxation": {"source": "a calculated one from the Alexandria database", "space_group": "Cmmm", "cell": {"a": 13.08, "b": 18.897, "c": 2.888}, "sites": [["Ti", "2a", 0, 0, 0], ["Ti", "4g", 0.308, 0, 0], ["Ti", "4i", 0, 0.1521, 0], ["Ti", "4i", 0, 0.3665, 0], ["Ti", "8p", 0.2474, 0.1715, 0], ["Co", "8q", 0.1462, 0.3983, 0.5], ["Pd", "2c", 0.5, 0, 0.5], ["Pd", "8q", 0.1065, 0.2545, 0.5], ["Pd", "8q", 0.1472, 0.0739, 0.5]]}}, "notes_on_the_results": {"notes": ["The relaxed crystal is itself among the listed phases, one from Alexandria.", "The magnetic order is undecided, since the lowest states are too close to rank with confidence."]}, "run_times": {"relaxation_and_ground_state": ["The learned potential PET-OMat, first guess at the structure, which DFT may not use (24 atoms): 9 s on 4 vCPUs (AMD EPYC).", "r²SCAN single point, 2 runs (24 atoms): 33 s (108 k-points, light settings) and 65 s (32 k-points, spin-polarised) on 4 vCPUs (Intel Xeon).", "r²SCAN single point, 41 runs (spin-polarised): from 15 s (24 atoms, 96 k-points, light settings) to 5.7 min (24 atoms, 108 k-points, light settings) on 16 vCPUs, summing to 67 min.", "r²SCAN relaxation (24 atoms, 126 k-points, spin-polarised, 6 steps): 2.1 min on 16 vCPUs (Intel Xeon).", "r²SCAN single point, 8 runs (48 atoms, spin-polarised, light settings): from 68 s (48 k-points) to 6.8 min (54 k-points) on 16 vCPUs, summing to 34 min.", "r²SCAN single point with band energies (24 atoms, 264 k-points, bands at 136 k-points, spin-polarised): 2.4 min on 16 vCPUs (Intel Xeon).", "Together these used 28 vCPU-hours."]}}